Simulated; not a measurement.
{"formula": "CaMg9Al3", "space_group": "C2/m", "property": "electric field gradients and quadrupole couplings", "method": {"name": "r²SCAN", "program": "dft", "known_error": "In our tests on 74 crystals, 83 quadrupole couplings of various elements lay typically 10% from the measured ones, and within 25% four times in five, though small ones can be far off."}, "notes": ["The gradients are for atoms at rest. Vzz is the tensor's principal value of largest size. A coupling is the size of eQVzz/h, for the isotope's tabulated quadrupole moment Q (Stone, IAEA, INDC(NDS)-0833, 2021). A site's number counts its element's sites in the structure's order."], "caution": "Some of these results are doubtful; see the notes after them.", "values": {"sites": {"Ca": {"Vzz_1e21_V_per_m2": -0.91, "asymmetry": 0.39, "isotope": "43Ca", "quadrupole_coupling_size_MHz": 0.902, "highest_NQR_line_MHz": 0.19}, "Mg1": {"Vzz_1e21_V_per_m2": -0.45, "asymmetry": 0.11, "isotope": "25Mg", "quadrupole_coupling_size_MHz": 2.17, "highest_NQR_line_MHz": 0.651}, "Mg2": {"Vzz_1e21_V_per_m2": 0.65, "asymmetry": 0.52, "isotope": "25Mg", "quadrupole_coupling_size_MHz": 3.13, "highest_NQR_line_MHz": 0.895}, "Mg3": {"Vzz_1e21_V_per_m2": 0.3, "asymmetry": 0.06, "isotope": "25Mg", "quadrupole_coupling_size_MHz": 1.43, "highest_NQR_line_MHz": 0.429}, "Al1": {"Vzz_1e21_V_per_m2": -0.78, "asymmetry": 0.09, "Vzz_axis": "at 33° to its shortest bond (to Mg)", "isotope": "27Al", "quadrupole_coupling_size_MHz": 2.75, "highest_NQR_line_MHz": 0.824}, "Al2": {"Vzz_1e21_V_per_m2": 0.64, "asymmetry": 0.86, "Vzz_axis": "at 38° to its shortest bond (to Al)", "isotope": "27Al", "quadrupole_coupling_size_MHz": 2.28, "highest_NQR_line_MHz": 0.618}}}, "structure": {"cell": {"a": 5.665, "b": 14.245, "c": 7.656, "beta": 111.38}, "sites": [["Ca", "2a", 0, 0, 0], ["Mg", "2c", 0, 0, 0.5], ["Mg", "8j", 0.1027, 0.3912, 0.2124], ["Mg", "8j", 0.1748, 0.1779, 0.3483], ["Al", "2d", 0, 0.5, 0.5], ["Al", "4e", 0.25, 0.25, 0]], "relaxed_in": "r²SCAN", "starting_structure": "a calculated one from the Alexandria database"}, "ground_state": {"method": "r²SCAN", "program": "dft", "energy_above_hull_meV_per_atom": 35, "magnetic_order": "none"}, "notes_on_the_results": {"notes": ["By Löwdin's projections, Al1's p orbital along the axis of Vzz holds 1.21 electrons, and the two across it 1.20 each on average; Al2's p orbital along the axis of Vzz holds 0.97 electrons, and the two across it 1.16 each on average. These counts move charge from anions to cations, so they compare only between sites with like neighbours, and to about 0.03 electron. In our tests an imbalance of under 0.2 electron followed the gradient poorly.", "At Ca, Mg1, Mg2 and Mg3, a coarser mesh of k-points may change the gradient by up to a quarter, or by 0.04 × 10²¹ V/m² where it is small.", "Where the asymmetry is near 1, Vzz's sign and axis say little."]}, "run_times": {"this_property": ["r²SCAN single point with electric field gradients, 2 runs (13 atoms): 14 s (375 k-points) and 16 s (756 k-points) on 16 vCPUs (AMD EPYC).", "r²SCAN single point (13 atoms, 375 k-points): 16 s on 16 vCPUs (AMD EPYC).", "Together these used 12 vCPU-minutes."]}}